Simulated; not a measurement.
{"formula": "Y2Si2O7", "space_group": "P2_1/m", "property": "doping limits", "method": {"name": "r²SCAN supercells of the charged native defects, at one k-point, corrected for their size, and set against HSE06's band edges", "program": "VASP 6.6.1, with our DFT code for the band edges and the permittivity, and pydefect 0.10.1 for the correction", "known_error": "Where two crystals' limits differed by 0.75 eV or more, the one with the lower value had reached the higher measured carrier density in 26 of 26 p-type pairs, mostly against three oxides, and 36 of 47 n-type ones, and in wide gaps the limits can be too hopeful by 0.7 eV or more."}, "notes": ["The limits are from vacancies of Y, Si and O; the vacancy of a whole Si₂O₇ ion; interstitial Y, Si and O; the antisites O on Y, O on Si, Y on O, Si on O, Si on Y and Y on Si. Of the sites of O, only three were calculated. Net charges are in brackets, with any spin. With its electrons paired, each is taken at its usual charges, or, if it has none, at growing charges of both signs, up to one that is too great for it, and beyond 4 only as far as its ions' full charges lead. Unpaired electrons are tried where one of those states has a level for them. A listed state needn't be the defect's stable one anywhere in the gap, and at a high charge may include carriers that the host traps beside it. No molecular ion was calculated as an interstitial. The supercell has 66 atoms, and its images lie 9.5 Å apart. There, at one mean-value k-point, away from Γ, VASP relaxed 134 defect structures with PBEsol, and then, with r²SCAN, each defect's best at each charge that it held. A relaxation stops, often at its first step in the second functional, once it is predicted to gain under 4 meV more in the first or 8 meV in the second, and that gain is counted. One that runs out of steps may have up to 50 meV left. The size correction (after Kumagai and Oba) uses a static permittivity of 8.8 to 10.1 by axis.", "A limit is the Fermi level at which the first of these native defects costs nothing, and says nothing of whether a dopant dissolves or is shallow.", "The remaining notes are on the crystal's structure and ground state.", "A real form can lie above another if it is made at high pressure or temperature. DFT can also misrank two forms, as r²SCAN puts rutile above anatase, and hcp Co above bcc.", "The gap in r²SCAN is typically 20 to 30% too narrow, by our tests."], "caution": "Some of these results are doubtful; see the notes after them.", "values": {"host_band_gap_eV": 7.07, "p_type_limit_above_valence_band_eV": 0.87, "n_type_limit_below_conduction_band_eV": 1.58, "growth_for_these_limits": "the best for each doping", "are_only_lower_bounds": true}, "structure": {"cell": {"a": 5.039, "b": 8.074, "c": 7.342, "beta": 108.82}, "sites": [["Y", "4f", 0.2296, 0.0079, 0.2521], ["Si", "2e", 0.1532, 0.25, 0.5732], ["Si", "2e", 0.7131, 0.25, 0.1326], ["O", "2e", 0.4279, 0.25, 0.1856], ["O", "2e", 0.9288, 0.25, 0.6872], ["O", "2e", 0.9897, 0.25, 0.3354], ["O", "4f", 0.2173, 0.5847, 0.9663], ["O", "4f", 0.3305, 0.0805, 0.5934]], "relaxed_in": "r²SCAN", "starting_structure": "a calculated one from the Materials Project"}, "ground_state": {"method": "r²SCAN", "program": "our DFT code", "energy_above_hull_meV_per_atom": 6, "magnetic_order": "none"}, "notes_on_the_results": {"notes": ["Aligned by the mean electrostatic potential, HSE06's valence-band top lies 0.82 eV below r²SCAN's, and its conduction-band bottom 0.27 eV above r²SCAN's, whose gap is 5.98 eV with the supercell's settings. The chemical potentials are bounded by the crystal's competing phases, calculated in our DFT code with r²SCAN at 0 K, and by O₂ at 1000 K and 1 bar, with free energies from CODATA and the NIST-JANAF tables. Any lower form of its own formula is ignored.", "p-type limit: 0.87 eV, counted from the valence-band top into the gap. With the Fermi level there, the O vacancy (2+) costs nothing. This is in the growth that favours p-type doping most, with chemical potentials, counted from the elements at 0 K, of −8.35 eV for Y, −7.05 eV for Si and −1.10 eV for O, in equilibrium with O₂ gas at 1000 K and 1 bar and solid Y₂SiO₅ from the Materials Project.", "In that growth, with the Fermi level at the valence-band top, the formation energies, in the order in which the donors would pin it, are −1.75 eV for the O vacancy (2+), −2.57 eV for interstitial Y (3+), −3.34 eV for interstitial Si (4+), −3.03 eV for Y on O (5+), −2.84 eV for the Si₂O₇ vacancy (6+), −2.34 eV for Si on O (6+), −0.48 eV for the Si₂O₇ vacancy (5+, spin 1/2), 0.25 eV for interstitial Si (3+, spin 1/2), 0.39 eV for Y on O (4+, spin 1/2), 1.21 eV for Si on O (5+, spin 1/2), 1.49 eV for Si on O (4+), 1.97 eV for Y on O (3+), 1.83 eV for interstitial Y (2+, spin 1/2), 1.41 eV for Si on Y (+), 4.45 eV for Si on O (3+, spin 1/2), 4.75 eV for O on Si (2+), 3.01 eV for the O vacancy (+, spin 1/2), 6.15 eV for Y on O (2+, spin 1/2), 7.40 eV for Si on O (2+), 8.00 eV for O on Y (2+, spin 3/2), 5.10 eV for O on Si (+, spin 1/2), 7.88 eV for O on Y (+, spin 1), 11.57 eV for Y on O (+) and 11.98 eV for Si on O (+, spin 1/2). Where a defect costs more at a greater charge, by these energies it never takes that charge with the Fermi level in the gap. For a lower form of Si on O (5+, spin 1/2) there is only a rough estimate from PBEsol, by which it would pin the Fermi level later. Around the O vacancy (2+), one Si atom nearby moves 1.2 Å away from the site, and then has 4 O at 1.59 to 1.76 Å.", "n-type limit: 1.58 eV, counted from the conduction-band bottom into the gap. With the Fermi level there, interstitial O (2−) costs nothing. This is in the growth that favours n-type doping most, with chemical potentials, counted from the elements at 0 K, of −3.06 eV for Y, 0.00 eV for Si and −4.62 eV for O, in equilibrium with elemental Si and solid Y₂SiO₅ from the Materials Project.", "In that growth, with the Fermi level at the conduction-band bottom, the formation energies, in the order in which the acceptors would pin it, are −3.16 eV for interstitial O (2−), −2.47 eV for the Y vacancy (3−), −3.26 eV for O on Y (5−), −3.17 eV for O on Si (6−), −2.07 eV for the Si vacancy (4−), −1.78 eV for O on Si (7−, spin 1/2), −0.48 eV for O on Si (5−, spin 1/2), −0.38 eV for Si on O (4−), −0.27 eV for Si on O (5−, spin 1/2), 0.33 eV for O on Y (4−, spin 1/2), 0.23 eV for Y on Si (2−, spin 1/2), 1.08 eV for Si on O (3−, spin 1/2), 1.24 eV for the Si vacancy (3−, spin 1/2), 0.86 eV for Si on O (2−), 3.25 eV for O on Si (4−), 0.85 eV for Y on Si (−), 3.21 eV for Y on O (3−, spin 1), 3.39 eV for O on Y (3−), 2.33 eV for the Y vacancy (2−, spin 1/2), 1.72 eV for interstitial O (−, spin 1/2), 5.84 eV for O on Si (3−, spin 1/2), 5.18 eV for Y on O (2−, spin 1/2), 2.85 eV for Si on O (−, spin 1/2), 7.17 eV for O on Y (2−, spin 1/2), 8.91 eV for O on Si (2−), 7.18 eV for Y on O (−, spin 1), 12.12 eV for O on Y (−) and 12.77 eV for O on Si (−, spin 1/2). Where a defect costs more at a greater charge, by these energies it never takes that charge with the Fermi level in the gap. For a lower form of O on Si (4−) and Y on O (4−) there is only a rough estimate from PBEsol, by which each would pin the Fermi level later. Interstitial O (2−) has 2 Si at 1.75 Å and 2 Y at 2.49 to 2.52 Å.", "HSE06 often falls short in a gap this wide. DD-RSH-CAM, a hybrid whose exact exchange follows the crystal's screening in r²SCAN, puts the band edges 9.1 eV apart, by our DFT code and without spin–orbit coupling. In oxides that is often 0.5 eV or more too wide. With its edges in place of HSE06's, the same defects would give a p-type limit of 2.31 eV and an n-type limit of 2.13 eV. In our tests on four oxides and nitrides, published n-type limits lay within about 0.2 eV of DD-RSH-CAM's, and three p-type ones between the two hybrids'.", "O on Y (3+), O on Si (4+) and O on Si (3+) are left out, since each doesn't hold that charge here, and takes electrons from the valence band or from distant atoms. Whether a defect holds a charge was tested only in PBEsol or r²SCAN, so a state that is left out might be held with the Fermi level between r²SCAN's band edge and HSE06's. A hole or an electron in a wide orbital that is made of a band's own states is taken to move with that band's edge from r²SCAN to HSE06. The formation energies above include that change, which is 0.82 eV for O on Y (2+, spin 3/2).", "A self-trapped hole in the perfect crystal, which isn't counted here, costs nothing with the Fermi level 1.05 eV above the valence-band top, so by this method it pins the Fermi level there first.", "The remaining notes are on the crystal's structure and ground state.", "The crystal lies 6 meV per atom above another structure of this formula, a measured one (COD 2013549) in space group C2/m."]}, "run_times": {"this_property": ["Our DFT code, r²SCAN single point (22 atoms, 36 k-points): 6 s on 4 vCPUs (AMD EPYC 9R45).", "Our DFT code, HSE06 single point with band energies (22 atoms, 24 k-points, bands at 1 k-point): 43 s on 16 vCPUs (AMD EPYC).", "Our DFT code, r²SCAN single point with band energies (22 atoms, 72 k-points, bands at 4 k-points): 31 s on 4 vCPUs (Intel Xeon Platinum 8259CL).", "Our DFT code, r²SCAN DFPT Γ-point phonons, permittivity and Born charges with their ground state (22 atoms, 36 k-points, further k-points of its own for the field's response): 3.3 min on 4 vCPUs (Intel Xeon Platinum 8259CL).", "pydefect, finite-size charge corrections, 192 runs: 2 to 4 s each on 4 vCPUs, summing to 8.6 min.", "Our DFT code, r²SCAN DFPT permittivity and Born charges with their ground state (22 atoms, 36 k-points, further k-points of its own for the field's response): 42 s on 4 vCPUs (Intel Xeon 6975P-C).", "Our DFT code, RPA@r²SCAN dielectric matrix at one q-point with its ground state (22 atoms, 3 k-points, 1,179 empty bands, 150 eV screening cutoff): 16 s on 16 vCPUs (AMD EPYC).", "Our DFT code, DD-RSH-CAM single point (22 atoms, 24 k-points): 67 s on 16 vCPUs (Intel Xeon).", "Our DFT code, DD-RSH-CAM's screened stand-in single point with band energies (22 atoms, 24 k-points, bands at 1 k-point): 49 s on 16 vCPUs (AMD EPYC).", "Its runs, timed or not, include those on the perfect crystal, and any on an element, but not those behind its hull of competing phases."]}}